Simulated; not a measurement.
{"formula": "Hf3Pd", "space_group": "P4/mmm", "property": "Bader charges", "method": {"name": "r²SCAN, with Bader's analysis of the density", "program": "our DFT code", "known_error": "In our tests on over 100 crystals, our DFT code's and VASP's mean charges of an element differed by 0.01 e in the median, and by about 0.3 e at most, in perchlorates, where our DFT code's match a calculation with all the electrons."}, "notes": ["Sites are numbered by element in the order of the structure's list, and are given only where an element's atoms differ by 0.05 e or more.", "A Bader charge is not an oxidation state: in a salt it's usually smaller, and in an alloy it also counts how the atoms share the space.", "Our own script averages the atoms' charges, and gives any maximum of the density on a bond between two like atoms of a non-metal or metalloid to those atoms.", "Electrons between the atoms, as in an electride, count as an atom's unless the density has a maximum there.", "The values leave out spin–orbit coupling."], "structure": {"cell": {"a": 3.232, "c": 7.633}, "sites": [["Hf", "1a", 0, 0, 0], ["Hf", "2h", 0.5, 0.5, 0.2725], ["Pd", "1b", 0, 0, 0.5]], "relaxed_in": "r²SCAN", "starting_structure": "a calculated one from the Alexandria database"}, "values": {"mean_charges_e": {"Hf": 0.5, "Pd": -1.5}, "charges_of_unlike_sites_e": {"Hf1": 0.27, "Hf2": 0.61}, "mean_basin_volumes_Å3": {"Hf": 19.2, "Pd": 22.1}}, "ground_state": {"method": "r²SCAN", "program": "our DFT code", "energy_above_hull_meV_per_atom": 42, "magnetic_order": "none"}, "run_times": {"this_property": ["Our DFT code, r²SCAN single point with Bader charges (4 atoms, 2,700 k-points): 27 s on 4 vCPUs (AMD EPYC)."]}}